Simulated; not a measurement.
{"subject": "A step of wet etching: the Ge–O bond of Ge(OH)₃–OGeH₃, attacked in water by HF, with 3 further water molecules", "context": "The cluster is a free molecule that stands for one site of GeO₂, with no lattice to hold it. The etchant is met in dilute HF. Clusters and etchants are crossed systematically, so this needn't be a workable etch, and one step's rate isn't a film's etch rate.", "cluster_smiles": "[OH][Ge:1]([OH])([OH])[O:2][GeH3]", "etchant_smiles": "[FH:3]", "numbered_atoms": "1 is the centre, 2 leaves it, and 3 or an atom like it attacks. Protons on N, O, S and halogens are free to move, so the names are of the starting forms.", "total_charge": 0, "method": {"search": "A learned potential (OrbMol-v2), with a correction for the solvent that we fitted to DFT, searched at random for the complexes, intermediates and saddles, with protons passing directly or by way of the other molecules. It kept only paths on which the named etchant breaks the named bond, though a water may bind the centre too, and which leave the cluster's other bonds whole. So an attack by another of the molecules, on another bond or on a capping group may be faster. Most of that search ran on a quicker network that we taught to copy the potential, which then refined the lowest. All structures are closed shells, so no path by way of radicals, or of the solid's own electrons and holes, was searched.", "structures_and_vibrations": "B3LYP-D4 in PySCF, in a C-PCM continuum of water with SMD's radii (but at least 2 Å for metals), then converged the lowest candidates, followed each saddle downhill to both its ends by relaxations in short steps, and gave the vibrations, by differences of its forces. Its basis is def2-SVP on H to F, and def2-TZVP on heavier atoms without the main groups' f functions, with diffuse functions on N, chalcogens and halogens. Every structure, vibration and energy here is from DFT or beyond. ", "energies": "Final energies are single points by PySCF, in the def2-TZVPD basis with density fitting, in SMD's continuum of water at 25 °C, with SMD18's radii for Br and I and at least 2 Å for each metal. Elements past Kr have def2's scalar-relativistic core potentials, and there is no other relativity, no spin–orbit coupling and no counterpoise correction. The second continuum is C-PCM, with 1.2 times the van der Waals radii (1.32 Å for H, and at least 2.4 Å for metals) and no surface tensions. The values in a vacuum are on the same structures. There most ions with two or more negative charges don't bind their last electrons, which only the basis holds in. CCSD(T) is a composite estimate of its basis limit in a vacuum, with ωB97M-V's solvation energy added: Hartree–Fock in quadruple zeta, MP2's correlation extrapolated from triple and quadruple zeta (both by PySCF), and Psi4's DLPNO-CCSD(T) less its local MP2 in triple zeta, with its normal cut-offs, but for a tight one on pairs and looser ones on triples. The bases are jun-cc-pV(n+d)Z for H, B to F and Al to Cl, cc-pwCVnZ for the d block, and aug-cc-pwCVnZ less its highest diffuse shell for the heavier p block, with core potentials from Cu on. The d block's outer cores and the heavier p block's d shells are correlated, and other cores are frozen. On 14 small reactions of ours, the local approximation was 0.014 eV (0.6% of their mean size) from canonical CCSD(T) on average, and at most 0.04 eV (3%), and bound every complex a little too weakly.", "charges_and_bond_orders": "Charges, Wiberg's bond orders (both in intrinsic atomic orbitals) and frontier levels are ωB97M-V's in SMD. Atoms are numbered by their lines in that point's own structure, and angles are in degrees.", "free_energies": "A free energy adds to each method's energy the zero-point and thermal terms of a rigid rotor and harmonic oscillator, with Grimme's free-rotor entropy for soft modes, at 1 mol/L. Each state is the lowest arrangement that was found for it, with no symmetry number or entropy of conformers, so values are for one bond. Changes of conformer and of hydrogen bonds, the moves of protons away from an intermediate's centre or within the reactants' and products' complexes, and a metal's uptake of water are all taken to be fast.", "barriers_and_rates": "The barrier is the largest rise in free energy along the path, from the separate reactants, their complex, or any intermediate that is reached before that rise's top. B3LYP-D4, with estimated thermal terms, judges which minima off the path are so reached. But where such a minimum seemed deep enough to raise the barrier, and its way in lay within about 30 kJ/mol of that top, ωB97M-V at 25 °C settles it for all methods. Every method's barrier is along the path that is lowest by ωB97M-V, which needn't be its own lowest. Rates are Eyring's, with no tunnelling or recrossing. The continuum is that of pure water at 25 °C at every temperature, which is a rough stand-in for a hot or concentrated bath, and its own entropy is counted in the energy. Bringing molecules together costs a gas's entropy here, so a barrier from the separate reactants probably grows too fast with temperature, by roughly 15 kJ/mol in 100 K, and these rates give no reliable activation energy."}, "known_errors": "These calculations missed their check against measurements, in every method. On 31 measured rates of molecules in water, ωB97M-V's barriers are 13 kJ/mol (17%) off on average, which is over a hundredfold in rate. It orders 49 of 53 clearly different pairs of molecules' rates rightly, but its differences are about as far off as the measured ones are large. Against 19 etch rates of Si, Ge and their compounds, each taken as one site's barrier, it's 27 kJ/mol (30%) off, and orders only 16 of 21 clear pairs rightly, so it doesn't predict selectivities. Its 22 activation energies are 30 kJ/mol (51%) too low on average. No molecule tested an oxidation, fluoride's attack on Si, or any bond of Si or Ge but Si–O, and nothing tested HfO₂, ZrO₂, a low-k film or any III–V compound but AlN. In our own tests, three new searches in place of the one, with an earlier and less thorough way of following them up, moved 102 barriers by 4 kJ/mol (6%) on average, 13 of them by over 10, and by at most 26. Converging and vibrating the structures again in a triple-zeta basis on every atom moved 21 smaller cases' barriers by 1.2 kJ/mol (1.4%) on average, and by at most 4. The forces leave out the grid's response. Adding it, on a finer grid, moved 34 structures' free energies by 0.3 kJ/mol on average (0.4% of a typical barrier), and by at most 3.", "separate_reactants": {"about": "The zero of every level is the cluster alone at 1 mol/L, and the etchant together with its waters at 1 mol/L, each in the continuum.", "cluster": {"centre": "Ge2", "centre's_charge": 1.78, "centre's_neighbours": [{"atoms": "Ge2–O5", "group": "O(Ge), which leaves", "length_ang": 1.753, "bond_order": 0.81, "charge": -0.94, "hydrogen_bonds_accepted": 0}, {"atoms": "Ge2–O1", "group": "OH", "length_ang": 1.778, "bond_order": 0.77, "charge": -0.87, "hydrogen_bonds_accepted": 0, "angle_from_the_leaving_atom": 114}, {"atoms": "Ge2–O3", "group": "OH", "length_ang": 1.778, "bond_order": 0.76, "charge": -0.87, "hydrogen_bonds_accepted": 0, "angle_from_the_leaving_atom": 114}, {"atoms": "Ge2–O4", "group": "OH", "length_ang": 1.779, "bond_order": 0.77, "charge": -0.87, "hydrogen_bonds_accepted": 0, "angle_from_the_leaving_atom": 103}], "highest_filled_eV": -10.883, "lowest_empty_eV": 0.507}, "etchant_with_its_waters": {"molecules": "HF + 3 H₂O", "highest_filled_eV": -11.694}}, "mechanism": "associative: the centre takes a new group, and the bond breaks afterwards", "lowest_path_found": [{"point": "the reactants' complex", "molecules": "Ge₂H₆O₄ + HF + 3 H₂O", "free_energy_at_25_C_kJ_per_mol": {"ωB97M-V": 19.3, "PBE0-D3(BJ)": 11.7, "r²SCAN-D4": 10.9, "LC-ωPBE-D3(BJ)": 17.2, "ωB97M-V in C-PCM": 23.9}, "energy_without_thermal_terms_by_ωB97M-V_kJ_per_mol": -38.9, "centre": "Ge2", "centre's_charge": 1.78, "centre's_neighbours": [{"atoms": "Ge2–O5", "group": "O(Ge), which leaves", "length_ang": 1.764, "bond_order": 0.77, "charge": -0.92, "hydrogen_bonds_accepted": 1}, {"atoms": "Ge2–O1", "group": "OH", "length_ang": 1.757, "bond_order": 0.83, "charge": -0.88, "hydrogen_bonds_accepted": 0, "angle_from_the_leaving_atom": 112}, {"atoms": "Ge2–O3", "group": "OH", "length_ang": 1.776, "bond_order": 0.78, "charge": -0.87, "hydrogen_bonds_accepted": 0, "angle_from_the_leaving_atom": 112}, {"atoms": "Ge2–O4", "group": "OH", "length_ang": 1.791, "bond_order": 0.72, "charge": -0.84, "hydrogen_bonds_accepted": 1, "angle_from_the_leaving_atom": 104}], "imaginary_modes_counted_as_real_per_cm": ["23i"]}, {"point": "saddle 1", "what": "Between the two ends of its descents, Ge2–F7 forms, H17 moves from F7 to O8 and H19 moves from O8 to O9.", "unstable_mode_per_cm": "126i", "that_mode_mostly_changes": ["Ge2–F7", "F7–H17"], "free_energy_at_25_C_kJ_per_mol": {"ωB97M-V": 43.2, "PBE0-D3(BJ)": 44.9, "r²SCAN-D4": 33.1, "LC-ωPBE-D3(BJ)": 46.7, "ωB97M-V in C-PCM": 49.4}, "energy_without_thermal_terms_by_ωB97M-V_kJ_per_mol": -25.6, "centre": "Ge2", "centre's_charge": 1.74, "centre's_neighbours": [{"atoms": "Ge2–O5", "group": "O(Ge), which leaves", "length_ang": 1.778, "bond_order": 0.74, "charge": -0.92, "hydrogen_bonds_accepted": 1}, {"atoms": "Ge2–O1", "group": "OH", "length_ang": 1.792, "bond_order": 0.73, "charge": -0.83, "hydrogen_bonds_accepted": 1, "angle_from_the_leaving_atom": 118}, {"atoms": "Ge2–O3", "group": "OH", "length_ang": 1.785, "bond_order": 0.76, "charge": -0.87, "hydrogen_bonds_accepted": 0, "angle_from_the_leaving_atom": 116}, {"atoms": "Ge2–O4", "group": "OH", "length_ang": 1.802, "bond_order": 0.71, "charge": -0.9, "hydrogen_bonds_accepted": 0, "angle_from_the_leaving_atom": 102}, {"atoms": "Ge2–F7", "group": "F", "length_ang": 2.33, "bond_order": 0.18, "charge": -0.63, "hydrogen_bonds_accepted": 1, "angle_from_the_leaving_atom": 83}], "other_changing_bonds": [{"atoms": "F7–H17", "length_ang": 1.283, "bond_order": 0.29}, {"atoms": "O8–H17", "length_ang": 1.098, "bond_order": 0.54}, {"atoms": "O8–H19", "length_ang": 1.051, "bond_order": 0.61}, {"atoms": "O9–H19", "length_ang": 1.475, "bond_order": 0.23}]}, {"point": "intermediate 1", "what": "an adduct", "molecules": "Ge₂H₆O₄F⁻ + H₃O⁺ + 2 H₂O", "free_energy_at_25_C_kJ_per_mol": {"ωB97M-V": 20.8, "PBE0-D3(BJ)": 20.1, "r²SCAN-D4": 7.9, "LC-ωPBE-D3(BJ)": 23.6, "ωB97M-V in C-PCM": 14.8}, "energy_without_thermal_terms_by_ωB97M-V_kJ_per_mol": -49.3, "centre": "Ge2", "centre's_charge": 1.76, "centre's_neighbours": [{"atoms": "Ge2–O5", "group": "O(Ge), which leaves", "length_ang": 1.868, "bond_order": 0.57, "charge": -0.89, "hydrogen_bonds_accepted": 1}, {"atoms": "Ge2–O1", "group": "OH", "length_ang": 1.802, "bond_order": 0.72, "charge": -0.88, "hydrogen_bonds_accepted": 0, "angle_from_the_leaving_atom": 91}, {"atoms": "Ge2–O3", "group": "OH", "length_ang": 1.815, "bond_order": 0.69, "charge": -0.84, "hydrogen_bonds_accepted": 1, "angle_from_the_leaving_atom": 91}, {"atoms": "Ge2–O4", "group": "OH", "length_ang": 1.817, "bond_order": 0.68, "charge": -0.85, "hydrogen_bonds_accepted": 1, "angle_from_the_leaving_atom": 91}, {"atoms": "Ge2–F7", "group": "F", "length_ang": 1.892, "bond_order": 0.46, "charge": -0.66, "hydrogen_bonds_accepted": 0, "angle_from_the_leaving_atom": 179}]}, {"point": "saddle 2", "what": "Between the two ends of its descents, H18 moves from O8 to O5.", "unstable_mode_per_cm": "347i", "that_mode_mostly_changes": ["O5–H18", "O8–H18"], "free_energy_at_25_C_kJ_per_mol": {"ωB97M-V": 15.2, "PBE0-D3(BJ)": 14.8, "r²SCAN-D4": 2.8, "LC-ωPBE-D3(BJ)": 17.9, "ωB97M-V in C-PCM": 8.6}, "energy_without_thermal_terms_by_ωB97M-V_kJ_per_mol": -50.5, "note": "By ωB97M-V, with the thermal terms, it lies under a neighbouring minimum, and so is no barrier from that side.", "centre": "Ge2", "centre's_charge": 1.76, "centre's_neighbours": [{"atoms": "Ge2–O5", "group": "O(Ge), which leaves", "length_ang": 1.881, "bond_order": 0.55, "charge": -0.87, "hydrogen_bonds_accepted": 1}, {"atoms": "Ge2–O1", "group": "OH", "length_ang": 1.8, "bond_order": 0.73, "charge": -0.87, "hydrogen_bonds_accepted": 0, "angle_from_the_leaving_atom": 90}, {"atoms": "Ge2–O3", "group": "OH", "length_ang": 1.813, "bond_order": 0.69, "charge": -0.84, "hydrogen_bonds_accepted": 1, "angle_from_the_leaving_atom": 91}, {"atoms": "Ge2–O4", "group": "OH", "length_ang": 1.812, "bond_order": 0.69, "charge": -0.84, "hydrogen_bonds_accepted": 1, "angle_from_the_leaving_atom": 91}, {"atoms": "Ge2–F7", "group": "F", "length_ang": 1.884, "bond_order": 0.47, "charge": -0.66, "hydrogen_bonds_accepted": 0, "angle_from_the_leaving_atom": 180}], "other_changing_bonds": [{"atoms": "O5–H18", "length_ang": 1.271, "bond_order": 0.36}, {"atoms": "O8–H18", "length_ang": 1.152, "bond_order": 0.48}]}, {"point": "intermediate 2", "what": "an adduct", "molecules": "Ge₂H₇O₄F + 3 H₂O", "free_energy_at_25_C_kJ_per_mol": {"ωB97M-V": 7.5, "PBE0-D3(BJ)": 12.8, "r²SCAN-D4": 3.8, "LC-ωPBE-D3(BJ)": 13.5, "ωB97M-V in C-PCM": 0.9}, "energy_without_thermal_terms_by_ωB97M-V_kJ_per_mol": -62.5, "centre": "Ge2", "centre's_charge": 1.78, "centre's_neighbours": [{"atoms": "Ge2–O5", "group": "OH(Ge), which leaves", "length_ang": 1.941, "bond_order": 0.46, "charge": -0.79, "hydrogen_bonds_accepted": 0}, {"atoms": "Ge2–O1", "group": "OH", "length_ang": 1.791, "bond_order": 0.74, "charge": -0.87, "hydrogen_bonds_accepted": 0, "angle_from_the_leaving_atom": 87}, {"atoms": "Ge2–O3", "group": "OH", "length_ang": 1.801, "bond_order": 0.71, "charge": -0.84, "hydrogen_bonds_accepted": 1, "angle_from_the_leaving_atom": 89}, {"atoms": "Ge2–O4", "group": "OH", "length_ang": 1.803, "bond_order": 0.71, "charge": -0.84, "hydrogen_bonds_accepted": 1, "angle_from_the_leaving_atom": 89}, {"atoms": "Ge2–F7", "group": "F", "length_ang": 1.858, "bond_order": 0.5, "charge": -0.64, "hydrogen_bonds_accepted": 0, "angle_from_the_leaving_atom": 179}]}, {"point": "saddle 3", "what": "Between the two ends of its descents, Ge2–O5 breaks.", "unstable_mode_per_cm": "42i", "that_mode_mostly_changes": ["Ge2–O5"], "free_energy_at_25_C_kJ_per_mol": {"ωB97M-V": 23.7, "PBE0-D3(BJ)": 26.8, "r²SCAN-D4": 22.6, "LC-ωPBE-D3(BJ)": 29.8, "ωB97M-V in C-PCM": 21.9}, "energy_without_thermal_terms_by_ωB97M-V_kJ_per_mol": -43.3, "centre": "Ge2", "centre's_charge": 1.81, "centre's_neighbours": [{"atoms": "Ge2–O5", "group": "OH(Ge), which leaves", "length_ang": 2.8, "bond_order": 0.07, "charge": -0.85, "hydrogen_bonds_accepted": 1}, {"atoms": "Ge2–O1", "group": "OH", "length_ang": 1.76, "bond_order": 0.81, "charge": -0.89, "hydrogen_bonds_accepted": 0, "angle_from_the_leaving_atom": 85}, {"atoms": "Ge2–O3", "group": "OH", "length_ang": 1.771, "bond_order": 0.78, "charge": -0.88, "hydrogen_bonds_accepted": 0, "angle_from_the_leaving_atom": 68}, {"atoms": "Ge2–O4", "group": "OH", "length_ang": 1.758, "bond_order": 0.81, "charge": -0.89, "hydrogen_bonds_accepted": 0, "angle_from_the_leaving_atom": 84}, {"atoms": "Ge2–F7", "group": "F", "length_ang": 1.775, "bond_order": 0.59, "charge": -0.6, "hydrogen_bonds_accepted": 0, "angle_from_the_leaving_atom": 166}]}, {"point": "the products' complex", "molecules": "GeH₃O₃F + GeH₄O + 3 H₂O", "free_energy_at_25_C_kJ_per_mol": {"ωB97M-V": 19.1, "PBE0-D3(BJ)": 16.1, "r²SCAN-D4": 14.8, "LC-ωPBE-D3(BJ)": 21.7, "ωB97M-V in C-PCM": 19.7}, "energy_without_thermal_terms_by_ωB97M-V_kJ_per_mol": -45.3, "centre": "Ge2", "centre's_charge": 1.83, "centre's_neighbours": [{"atoms": "Ge2–O5", "group": "OH(Ge), which leaves", "length_ang": 3.705, "bond_order": 0, "charge": -0.8, "hydrogen_bonds_accepted": 2}, {"atoms": "Ge2–O1", "group": "OH", "length_ang": 1.759, "bond_order": 0.81, "charge": -0.9, "hydrogen_bonds_accepted": 0}, {"atoms": "Ge2–O3", "group": "OH", "length_ang": 1.759, "bond_order": 0.81, "charge": -0.89, "hydrogen_bonds_accepted": 0}, {"atoms": "Ge2–O4", "group": "OH", "length_ang": 1.761, "bond_order": 0.81, "charge": -0.89, "hydrogen_bonds_accepted": 0}, {"atoms": "Ge2–F7", "group": "F", "length_ang": 1.764, "bond_order": 0.62, "charge": -0.58, "hydrogen_bonds_accepted": 0}]}], "barrier": {"at_25_C_kJ_per_mol": {"ωB97M-V": 43.2, "PBE0-D3(BJ)": 44.9, "r²SCAN-D4": 33.1, "LC-ωPBE-D3(BJ)": 46.7, "ωB97M-V in C-PCM": 49.4}, "range_over_the_methods_kJ_per_mol": 16.3, "that_range_as_percent_of_ωB97M-V's_barrier": 38, "by_ωB97M-V_it_runs": "from the separate reactants to saddle 1", "its_parts_by_ωB97M-V_kJ_per_mol": {"energy_in_a_vacuum": -33.2, "the_continuum": 7.6, "zero_point_energy": 10.0, "thermal_enthalpy": -4.2, "minus_T_times_entropy": 63.0}, "the_same_rise_by_the_structures'_B3LYP-D4_kJ_per_mol": 42.8}, "rates": [{"celsius": 25, "barrier_by_ωB97M-V_kJ_per_mol": 43.2, "log10_of_the_rate_per_second_with_1_mol_per_L_of_etchant": {"ωB97M-V": 5.2, "PBE0-D3(BJ)": 4.9, "r²SCAN-D4": 7.0, "LC-ωPBE-D3(BJ)": 4.6, "ωB97M-V in C-PCM": 4.1}, "log10_of_the_dilute_rate_constant_from_the_separate_reactants_by_ωB97M-V_L_per_mol_s": 5.2}, {"celsius": 80, "barrier_by_ωB97M-V_kJ_per_mol": 55.0, "log10_of_the_rate_per_second_with_1_mol_per_L_of_etchant": {"ωB97M-V": 4.7, "PBE0-D3(BJ)": 4.5, "r²SCAN-D4": 6.2, "LC-ωPBE-D3(BJ)": 4.2, "ωB97M-V in C-PCM": 3.8}}], "net_reaction": {"about": "That bond's reaction with the neutral reagent, between separate molecules in the continuum with no explicit water, each at 1 mol/L but for water, which is pure. Against eight measured equilibria, ωB97M-V's net reactions are 28 kJ/mol (109%) too favourable for the four in which HF replaces a borate's OH, and 6 (47%) off on average for the rest. Against the NBS tables (Wagman et al., J. Phys. Chem. Ref. Data 11, Suppl. 2, 1982), ωB97M-V in SMD hydrates a lone HF 14 kJ/mol (43%) too weakly, and a water 4 kJ/mol (16%) too strongly, which by itself makes the side with HF too high.", "smiles": "F + [OH][Ge]([OH])([OH])[O][GeH3] >> [OH][GeH3] + [OH][Ge]([OH])([OH])[F]", "free_energy_at_25_C_kJ_per_mol": {"ωB97M-V": -23.3, "PBE0-D3(BJ)": -22.5, "r²SCAN-D4": -26.0, "LC-ωPBE-D3(BJ)": -22.1, "CCSD(T)": -18.2, "ωB97M-V in C-PCM": -18.5}, "energy_without_thermal_terms_by_ωB97M-V_kJ_per_mol": -16.6}, "other_saddles_or_held_points": {"about": "These are the structures' own B3LYP-D4 energies, with no thermal terms, above the reactants' complex. None is on the paths above.", "list": [{"between": ["intermediate 1", "an adduct"], "is_a_saddle": true, "energy_kJ_per_mol": 0.5, "changing_bonds_ang": ["O–H 1.25", "O–H 1.17"]}, {"between": ["the reactants' complex", "intermediate 2"], "is_a_saddle": true, "energy_kJ_per_mol": 42.9, "changing_bonds_ang": ["Ge–F 2.58", "O–H 1.47", "O–H 1.05"]}, {"between": ["the reactants' complex", "an adduct"], "is_a_saddle": true, "energy_kJ_per_mol": 43.6, "changing_bonds_ang": ["Ge–F 2.21", "O–H 1.52", "F–H 1.33", "O–H 1.08", "O–H 1.04"]}]}, "starts_in_the_search": 9408, "series": ["Ge–OGeH₃, with OH or Cl on the centre, in which what changes is the number of Cl groups on the centre", "Ge(OH)–OGeH₃, with OH or OGeH₃ on the centre, in which what changes is the number of OGeH₃ groups on the centre", "Ge–OGeH₃, with GeH₃ or OH on the centre, in which what changes is the number of OH groups on the centre", "Ge(OH)₃ bound to a bridge or a halogen, in which what changes is the group that leaves", "Ge(OH)₃–OGeH₃ with each etchant"], "structures_ang": {"the separate cluster": ["O 0.751 0.957 1.778", "Ge 0.518 -0.441 0.703", "O 2.046 -0.387 -0.206", "O 0.277 -1.965 1.586", "O -0.917 -0.340 -0.299", "Ge -1.359 0.875 -1.596", "H -0.001 1.093 2.377", "H 2.109 -1.090 -0.872", "H 0.998 -2.139 2.215", "H -2.833 0.562 -1.876", "H -1.140 2.277 -1.008", "H -0.447 0.598 -2.801"], "the reactants' complex": ["O -1.858 1.486 1.021", "Ge -1.524 0.694 -0.511", "O -2.677 1.470 -1.616", "O -1.730 -1.084 -0.471", "O 0.150 0.925 -1.017", "Ge 1.010 0.193 -2.471", "F -0.992 0.174 3.149", "O 1.926 1.465 0.995", "O 1.086 -0.635 2.399", "O 0.436 -2.447 0.552", "H -1.533 0.982 1.813", "H -2.537 1.210 -2.542", "H -2.614 -1.367 -0.183", "H -0.055 -0.005 -3.557", "H 2.063 1.247 -2.829", "H 1.622 -1.128 -1.987", "H -0.004 -0.224 2.811", "H 2.814 1.399 0.613", "H 1.306 1.342 0.235", "H 1.491 0.130 1.896", "H 0.894 -1.338 1.711", "H -0.360 -2.020 0.156", "H 1.087 -2.467 -0.167"], "saddle 1": ["O -0.698 -1.956 0.242", "Ge -0.007 -1.072 -1.155", "O 1.342 -1.834 -2.040", "O -1.395 -1.425 -2.247", "O -0.013 0.706 -1.098", "Ge 1.424 1.824 -1.318", "F 1.715 -0.836 0.397", "O 0.987 0.428 2.278", "O -1.138 1.400 1.334", "O -2.809 -0.753 1.566", "H -0.032 -2.019 0.947", "H 2.156 -1.745 -1.516", "H -1.366 -0.880 -3.048", "H 2.532 1.041 -2.033", "H 0.859 2.966 -2.174", "H 1.836 2.299 0.081", "H 1.367 -0.143 1.420", "H 1.615 1.145 2.475", "H 0.091 0.872 1.956", "H -1.838 0.715 1.481", "H -0.873 1.265 0.393", "H -3.604 -0.727 1.014", "H -2.149 -1.268 1.045"], "intermediate 1": ["O -0.943 -2.806 -0.111", "Ge -0.234 -1.273 -0.739", "O -1.281 -0.044 -1.567", "O 1.558 -0.988 -0.651", "O -0.496 -0.432 0.908", "Ge -0.840 -1.235 2.509", "F 0.034 -2.105 -2.417", "O 0.202 1.926 0.994", "O -1.287 2.607 -1.014", "O 2.587 1.393 0.131", "H -0.914 -3.488 -0.799", "H -1.317 -0.242 -2.517", "H 1.981 -1.349 -1.447", "H -0.694 -0.084 3.517", "H -2.273 -1.786 2.470", "H 0.207 -2.336 2.734", "H -0.121 0.888 0.996", "H -0.333 2.336 0.234", "H 1.165 1.864 0.672", "H -1.318 1.660 -1.312", "H -0.838 3.088 -1.726", "H 2.867 1.895 -0.650", "H 2.286 0.511 -0.214"], "saddle 2": ["O -1.908 -2.194 0.282", "Ge -0.696 -1.194 -0.596", "O -1.226 0.223 -1.596", "O 1.065 -1.618 -0.540", "O -0.499 -0.092 0.916", "Ge -1.516 -0.105 2.441", "F -0.885 -2.297 -2.112", "O 1.094 1.721 0.705", "O -0.038 2.666 -1.464", "O 3.056 0.168 -0.082", "H -2.236 -2.900 -0.296", "H -1.401 -0.071 -2.504", "H 1.275 -2.212 -1.279", "H -0.968 1.097 3.224", "H -2.982 0.083 2.032", "H -1.261 -1.435 3.162", "H 2.397 -0.555 -0.245", "H 0.333 0.865 0.832", "H 0.767 2.198 -0.120", "H 0.551 2.774 -2.226", "H -0.490 1.794 -1.603", "H 3.628 -0.159 0.630", "H 1.941 1.244 0.441"], "intermediate 2": ["O -2.226 -1.860 0.171", "Ge -0.776 -1.197 -0.645", "O -0.938 0.125 -1.858", "O 0.872 -1.729 -0.143", "O -0.744 0.145 0.757", "Ge -1.606 0.109 2.409", "F -0.836 -2.493 -1.974", "O 1.106 1.896 0.609", "O 0.353 2.549 -1.934", "O 2.996 -0.063 0.351", "H -2.536 -2.659 -0.286", "H -0.984 -0.256 -2.750", "H 1.164 -2.461 -0.710", "H -0.946 1.284 3.136", "H -3.089 0.328 2.105", "H -1.284 -1.253 3.024", "H 2.266 -0.712 0.201", "H 0.002 0.859 0.698", "H 0.961 2.245 -0.304", "H 1.047 2.497 -2.608", "H -0.110 1.677 -1.973", "H 3.412 -0.337 1.182", "H 1.896 1.306 0.543"], "saddle 3": ["O -1.245 -1.650 -1.294", "Ge -1.364 -0.043 -2.000", "O -2.613 1.013 -1.319", "O 0.133 0.745 -2.477", "O -0.698 0.877 0.560", "Ge 0.356 2.330 0.885", "F -2.146 -0.392 -3.555", "O 2.277 -0.212 -1.182", "O 0.909 -2.075 0.297", "O -0.327 -1.082 2.523", "H -0.441 -1.797 -0.729", "H -2.284 1.237 -0.423", "H 0.560 -1.814 1.182", "H -0.156 3.002 2.171", "H 0.157 3.208 -0.353", "H 1.808 1.848 1.046", "H 2.623 0.470 -0.585", "H 0.931 0.405 -1.980", "H 1.873 -0.888 -0.588", "H 1.221 -2.989 0.384", "H -0.631 0.207 1.275", "H 0.157 -0.823 3.323", "H -1.099 -1.579 2.840"], "the products' complex": ["O -0.846 -1.261 2.572", "Ge -0.085 0.286 2.218", "O 1.562 0.186 1.609", "O -1.126 1.397 1.334", "O -0.344 1.601 -1.235", "Ge 1.361 2.282 -1.469", "F 0.103 1.024 3.809", "O -0.549 -1.087 -1.502", "O 1.760 -1.775 -0.204", "O -2.167 -2.157 0.422", "H -1.367 -1.603 1.789", "H 1.668 -0.559 0.950", "H -1.012 2.109 -1.724", "H 1.641 3.160 -0.243", "H 2.245 1.035 -1.528", "H 1.327 3.074 -2.782", "H -3.053 -1.769 0.359", "H -0.842 1.499 0.385", "H -0.670 -1.330 -2.432", "H 0.939 -1.612 -0.732", "H 1.627 -2.640 0.212", "H -1.657 -1.764 -0.330", "H -0.514 -0.096 -1.479"]}, "run_times": ["search by a learned potential (OrbMol-v2) plus a model of solvation, 3 runs (11 to 23 atoms): 112 to 1,283 s each on 16 vCPUs (AMD EPYC).", "convergence of saddles, with the descents to their ends, by B3LYP-D4 in C-PCM water, in PySCF, 6 runs (23 atoms): 375 to 843 s each on 8 vCPUs (AMD EPYC, Intel Xeon).", "relaxation of the lowest candidates by B3LYP-D4 in C-PCM water, in PySCF, 4 runs (23 atoms): 319 to 608 s each on 8 vCPUs (AMD EPYC, Intel Xeon).", "vibrations by B3LYP-D4 in C-PCM water, in PySCF, 8 runs (12 to 23 atoms): 163 to 1,031 s each on 16 vCPUs (AMD EPYC, Intel Xeon).", "def2-TZVPD single points in PySCF, in four functionals in SMD water, and in ωB97M-V also in C-PCM and a vacuum, 15 runs (2 to 23 atoms): 11 to 1,302 s each on 4 vCPUs (AMD EPYC, Intel Xeon).", "relaxation of the lowest candidates by B3LYP-D4 in C-PCM water, in PySCF, 5 runs (2 to 12 atoms): 12 to 258 s each on 4 vCPUs (AMD EPYC).", "vibrations by B3LYP-D4 in C-PCM water, in PySCF, 4 runs (2 to 11 atoms): 7 to 113 s each on 4 vCPUs (AMD EPYC).", "search by a learned potential (OrbMol-v2) plus a model of solvation, 3 runs (2 to 8 atoms): 11 to 182 s each on 4 vCPUs (AMD EPYC)."]}